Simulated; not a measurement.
{"formula": "LiGeSbO5", "space_group": "C2/c", "property": "Mössbauer parameters", "of": {"nucleus": "121Sb"}, "method": {"name": "r²SCAN", "program": "dft", "known_error": "In our tests its isomer shifts missed 16 measured ones by 0.5 mm/s on average, and its quadrupole couplings missed 83 measured ones of various elements, three of them Sb's, by 10% in the median."}, "notes": ["The parameters are for atoms at rest. Velocities are for the γ ray of 37.13 keV. The coupling is eQVzz, for the ground level's tabulated quadrupole moment Q of −543 mb (Stone, IAEA, INDC(NDS)-0833, 2021).", "The isomer shift is against InSb, from the density at the nucleus by a straight line that is fitted to the measured shifts of 16 sites. In our tests that line put InSb itself at +0.47 mm/s, and not at zero. How well it ranks similar crystals hasn't been tested.", "Spin–orbit coupling is left out, which can move the gradients at and beside Sb. In our tests it moved some heavy elements' by next to nothing, and Bi's in Bi₂Se₃ by over half.", "Where the asymmetry is near 1, the signs and Vzz's axis say little.", "The remaining notes are on the crystal's structure and ground state.", "The gap in r²SCAN is typically 20 to 30% too narrow, by our tests."], "structure": {"cell": {"a": 6.359, "b": 8.893, "c": 7.223, "beta": 113.95}, "sites": [["Li", "4e", 0, 0.3089, 0.25], ["Ge", "4e", 0, 0.6926, 0.25], ["Sb", "4a", 0, 0, 0], ["O", "4e", 0, 0.0875, 0.25], ["O", "8f", 0.1389, 0.1929, 0.6347], ["O", "8f", 0.187, 0.4256, 0.9367]], "relaxed_in": "r²SCAN", "starting_structure": "a calculated one from the Alexandria database"}, "values": {"sites": {"Sb": {"isomer_shift_mm_per_s": 8.8, "quadrupole_coupling_mm_per_s": -1.56, "Vzz_1e21_V_per_m2": 3.55, "asymmetry": 0.95, "Vzz_axis": "at 64° to its shortest bond (to O)"}}}, "ground_state": {"method": "r²SCAN", "program": "dft", "energy_above_hull_meV_per_atom": 24, "magnetic_order": "none"}, "notes_on_the_results": {"notes": ["By Löwdin's projections, Sb's valence shell holds 0.95 s and 1.74 p electrons, of which the p orbital along the axis of Vzz holds 0.57 electrons, and the two across it 0.58 each on average. These counts move charge from anions to cations, so they compare only between sites with like neighbours, and to about 0.03 electron. In our tests an imbalance of under 0.2 electron followed the gradient poorly. In a few test crystals an s electron was worth about −19 mm/s of shift, and a p electron +1."]}, "run_times": {"this_property": ["r²SCAN single point with electric field gradients (16 atoms, 245 k-points): 4 s on 16 vCPUs (AMD EPYC).", "r²SCAN single point (16 atoms, 245 k-points): 10 s on 16 vCPUs (Intel Xeon).", "Together these used 3.7 vCPU-minutes."]}}